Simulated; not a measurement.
{"formula": "Ca2Al7", "space_group": "R-3m", "property": "relaxed structure and formation energy", "method": {"name": "r²SCAN", "program": "dft", "known_error": "On alloys and other crystals with few anions or none in our tests, it missed measured formation enthalpies by 0.05 eV per atom and volumes by 1.5% on average. Its competing phases and elements may have used any of our builds. Put on one zero, their energies agreed within 0.13 meV per atom in nine of ten, but about one magnetic run in fifty ended in another state."}, "notes": ["A learned potential took the relaxation's first steps, and DFT finished it. No distortion of lower symmetry was looked for, except any that an order of spins or orbitals brings, so the crystal may be unstable against one.", "The hull is built from a list of measured and predicted phases of these elements, in the same method. Most of those were relaxed by a learned potential and then loosely by DFT, which in a few left the potential's cell as it was.", "The states at the Fermi level are averaged over about 0.1 eV.", "A label such as Ca1 counts that element's sites, in the structure's order.", "The formation energy is relative to fcc Ca and fcc Al.", "Our list of phases has no other structure of this formula, so none was compared."], "structure": {"cell": {"a": 5.634, "c": 39.586}, "sites": [["Ca", "6c", 0, 0, 0.3496], ["Ca", "6c", 0, 0, 0.4473], ["Al", "3a", 0, 0, 0], ["Al", "6c", 0, 0, 0.1109], ["Al", "6c", 0, 0, 0.221], ["Al", "9d", 0.5, 0, 0.5], ["Al", "18h", 0.1641, 0.8359, 0.7234]], "relaxed_in": "r²SCAN", "before_relaxation": {"source": "a calculated one from the Alexandria database", "space_group": "R-3m", "cell": {"a": 5.625, "c": 40.246}, "sites": [["Ca", "6c", 0, 0, 0.3499], ["Ca", "6c", 0, 0, 0.4478], ["Al", "3a", 0, 0, 0], ["Al", "6c", 0, 0, 0.1113], ["Al", "6c", 0, 0, 0.2213], ["Al", "9d", 0.5, 0, 0.5], ["Al", "18h", 0.1645, 0.8355, 0.7234]]}}, "values": {"formation_energy_eV_per_atom": -0.218, "energy_above_hull_meV_per_atom": 23, "cohesive_energy_eV_per_atom": 3.48, "band_gap_eV": 0.0, "states_at_fermi_level_per_eV_per_atom": 0.4, "unenhanced_sommerfeld_coefficient_mJ_per_K2_per_mol_of_atoms": 0.95, "density_g_per_cm3": 2.46, "volume_Å3_per_atom": 20.15, "magnetic_order": "none", "dimensions_of_bonding": 3, "is_polar": false, "nearest_neighbours_Å": {"Al–Al": 2.7, "Ca–Al": 3.24}, "neighbours": {"Ca1": "12 Al (6 at 3.24, 3 at 3.30 and 3 at 3.32 Å) and 4 Ca (3 at 3.50 and 1 at 3.87 Å)", "Ca2": "18 Al at 3.25 to 3.61 Å and 2 Ca at 3.87 and 4.17 Å", "Al1": "6 Al at 2.79 Å and 6 Ca at 3.32 Å [icosahedron]", "Al2 and Al3": "9 Al (6 at 2.70 to 2.74 and 3 at 3.25 Å) and 3 Ca at 3.25 to 3.26 Å", "Al4": "8 Al (2 at 2.70, 2 at 2.74 and 4 at 2.82 Å) and 4 Ca at 3.51 Å [icosahedron]", "Al5": "7 Al at 2.71 to 2.86 Å and 5 Ca (2 at 3.24, 1 at 3.30 and 2 at 3.61 Å) [icosahedron]"}, "lowest_mixture_of_other_formulas": [{"formula": "CaAl2", "space_group": "Fd-3m", "share_of_atoms": 0.667, "formation_energy_eV_per_atom": -0.363, "structure_is_from": "the Materials Project"}, {"formula": "Al", "share_of_atoms": 0.333}], "energy_above_that_mixture_meV_per_atom": 23}, "notes_on_the_results": {"notes": ["The relaxed crystal is itself among the listed phases, one from Alexandria.", "No moments survive from a start with parallel spins."]}, "run_times": {"relaxation_and_ground_state": ["The learned potential PET-MAD, first guess at the structure, which DFT may not use (18 atoms): 15 s on 4 vCPUs (AMD EPYC).", "r²SCAN single point, 2 runs (18 atoms): 10 s (100 k-points, light settings) and 15 s (32 k-points, spin-polarised) on 4 vCPUs (AMD EPYC).", "r²SCAN single point, 2 runs (18 atoms): 7 s (100 k-points, spin-polarised, light settings) and 8 s (338 k-points) on 16 vCPUs (AMD EPYC).", "r²SCAN relaxation, 2 runs (18 atoms): 7 s (121 k-points, 4 steps) and 13 s (338 k-points, 5 steps) on 16 vCPUs (AMD EPYC).", "r²SCAN single point with band energies (18 atoms, 121 k-points, bands at 94 k-points): 14 s on 16 vCPUs (AMD EPYC).", "Together these used 16 vCPU-minutes."]}}